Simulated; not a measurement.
{"property": "core-level binding energies and their shifts (XPS)", "surface": "amorphous InGaZnO₄ with 6.9 OH per nm²", "species": "InMe2(dmp) ((3-dimethylaminopropyl)dimethylindium), adsorbed whole. Its In is bonded to 1 O of the surface; its N is bonded to 1 Zn of the surface. Within the adsorbate 1 In–N bond opened. Within the slab 2 Zn–O bonds opened.", "structure_from": "r²SCAN+rVV10 in our DFT code relaxed it, after a search with a learned potential. It's the lowest structure found in which the adsorbate stays whole, and its reactions, which may lead lower, weren't searched for. In that functional it lies at -1.24 eV from the clean slab and the free adsorbate.", "series": ["Core levels after adsorption of compounds of In on amorphous InGaZnO₄ with 6.9 OH per nm², changing the ligands"], "slab": "The slab was cut from a glass that the learned potential PET-MAD-S 1.6 quenched from the melt, and that r²SCAN+rVV10 relaxed to zero stress. Its lower part is held, and carries three split water molecules. That potential placed the water, and annealed the slab, and r²SCAN+rVV10 then chose among several forms. Here its cell has 55 O, 12 Zn, 13 In, 12 Ga, 32 H, 7 C and N in all, on 1.16 nm², which makes 0.86 of the added species per nm². This is one patch of 1.2 nm² of one glass, whose sites differ from each other and from other patches'. The clean face is metastable, as a rearranged form of a slab of 105 atoms lies about 0.4 eV lower in r²SCAN+rVV10.", "definition": "A binding energy is the energy that takes one electron out of that atom's core shell, with the other electrons relaxed and the nuclei held, as in the main line of an X-ray photoelectron spectrum (XPS). It counts from the clean face's vacuum level, with the substrate's own lines held where they are on the clean face, as spectra are aligned in practice. A measured spectrum counts from the sample's Fermi level, and so lies several eV lower, so it's the distances between the lines here, the substrate's included, that compare with one. A shift is this line less the other, so that a positive one is a higher binding energy. Its initial-state part is the change in the depth of the shell's Kohn–Sham level without a hole, and its final-state part is the rest, which is negative where the hole is better screened. Satellites, multiplets and vibrations are left out.", "method": "Plane-wave PAW DFT in VASP 6.6.1, in r²SCAN, HSE06 and PBEsol, all on that one structure, with a cutoff of 450 eV, real-space projectors, Gaussian smearing of 0.05 eV, the Γ point, and the Coulomb kernel cut off across the vacuum. The PAW files are O, Zn, In_d, Ga_d, H, C and N_GW. Each energy is the difference of two self-consistent total energies, with and without the hole (ΔSCF). The hole is spherical and has no spin, and the rest of the core is frozen. The runs have no spin. The electron leaves the slab. Our own classical correction turns the thin slab, with a hole in every cell, into a thick solid with one hole. It treats the hole as a charge in a layered dielectric (after Komsa and Pasquarello, Phys. Rev. Lett. 110, 095505, 2013), whose permittivity is the slab's own answer to a field in r²SCAN. With a hole the bands' fillings are held, with few or no empty bands, so VASP's warnings of too few bands and of their order are expected. The energy is minimised until a step gains under 3 meV, or for at most 16 steps (twice, if those still gain over 30), in PBEsol from the ground state's orbitals, and then in each other functional from the last one's. That aims at the state which grows out of the ground state, though where the hole pulls an empty level down, electrons can drift into it. Charges are Bader's, from critic2, and count the hole's own. They're only a rough guide to a shift, since a hole makes its atom's basin swell, and the border between two atoms of one element moves easily. So a species' gain of Bader electrons overstates what the hole draws from the slab, most of all where its atom is bonded to the surface. A bond here is a distance within about 0.4 Å of the sum of two covalent radii.", "scale": "The calculation gives only differences, so each functional is made to match one measured line of each element, which no shift depends on: In 3d5/2 at 443.9 eV from the Fermi level in indium (as given by the X-Ray Data Booklet), with HSE06 made to match r²SCAN on InMe3 gas instead; N 1s at 405.52 eV in NH3 gas (as given by Jana and Herbert, 2023); C 1s at 290.84 eV in CH4 gas (as given by Wang and Chong, 2025); Zn 2p3/2 at 1021.8 eV from the Fermi level in zinc (as given by the X-Ray Data Booklet), with HSE06 made to match r²SCAN on ZnMe2 gas instead; O 1s at 539.9 eV in H2O gas (as given by Ozaki et al., 2016); Ga 2p3/2 at 1116.4 eV from the Fermi level in gallium (as given by the X-Ray Data Booklet), with HSE06 made to match r²SCAN on GaMe3 gas instead. ", "known_errors": "Our lab check was on OH, water and small molecules on oxides, half of them on TiO₂. r²SCAN missed 14 measured shifts between two lines of one element in one sample by 0.30 eV on average, or 11% of their mean size (HSE06 by 0.31 eV and PBEsol by 0.29 eV), and by 1.1 at most, and had the right sign in 14 of the 14 of 0.2 eV or more. It missed 4 distances between lines of unlike elements by 0.34 eV on average, or 0.16% (HSE06 by 0.26 eV and PBEsol by 0.53 eV), and by 0.5 at most. That met our own marks. It had no case like this one, with such a species on this sort of substrate, so these values' errors may be larger. The scale of In, Zn and Ga is set in a metallic crystal, and carries over to other materials less well. On such scales r²SCAN's binding energies of gases were off from measurements by -0.1 to +0.1 eV for Sn, -1.2 to -0.3 eV for Ti, -1.1 to -0.3 eV for Cr, +0.3 to +0.4 eV for Fe and +0.2 to +0.9 eV for Co (at most 0.3%), and no other element was tested. A distance between such a line and another element's has that error too, and shifts between like compounds should be surer. On the molecules by which we chose the PAW files, r²SCAN's shifts differed on average from those of all-electron PySCF, whose whole core relaxes, by 0.04 eV for In (2%; 3 molecules; 0.08 eV in the final-state part alone), 0.04 eV for N (1%; 8 molecules; 0.02 eV in the final-state part alone), 0.05 eV for C (1%; 10 molecules; 0.03 eV in the final-state part alone), 0.14 eV for Zn (6%; 3 molecules; 0.29 eV in the final-state part alone), 0.03 eV for O (2%; 8 molecules; 0.05 eV in the final-state part alone) and 0.04 eV for Ga (2%; 4 molecules; 0.29 eV in the final-state part alone). In tests on a few insulators and semiconductors, a line moved by 0.03 eV on average and 0.16 at most with the holes twice as far apart, at the same coverage (21 holes, in PBEsol); by 0.03 eV on average and 0.10 at most with a thicker slab (9 holes, in PBEsol); by 0.01 eV on average and 0.08 at most with a finer k-mesh (15 holes, in PBEsol); by 0.03 eV on average and 0.13 at most with a cutoff of 600 eV and exact projectors (9 holes, in r²SCAN). Between our thin slabs of one compound, the distance of the substrate's own lines from each other varies by up to about 0.4 eV (0.7 in SrTiO₃). No shift of a surface species from a free molecule was checked against measurements, and such a one also has the error of the face's vacuum level. The lines are for this coverage, and include the field of the species in the other cells. In three PBEsol tests outside metals, a quarter of the coverage moved a line by 0.14 to 0.37 eV, or 14 to 27% of the species' change to the vacuum level. A line also depends on its structure: bonds 0.02 Å shorter moved one molecule's Hf 4f by 0.22 eV.", "doubts_on_the_structure": ["It counts as whole, but has 1 In–N bond stretched by over 18%, and so has gone part of the way to a reaction."], "substrate": {"about": "Its own lines are of a hole on one atom near the clean slab's middle, which is only 5 Å under its outermost atoms, moved by their initial-state shifts to the mean of that element's atoms there.", "binding_energy_eV": {"In 3d5/2": {"r²SCAN": 448.97, "HSE06": 449.05, "PBEsol": 448.82}, "Ga 2p3/2": {"r²SCAN": 1121.72, "HSE06": 1121.84, "PBEsol": 1121.49}, "Zn 2p3/2": {"r²SCAN": 1025.85, "HSE06": 1025.97, "PBEsol": 1025.75}, "O 1s": {"r²SCAN": 534.55, "HSE06": 534.54, "PBEsol": 534.64}}, "standard_deviation_of_those_atoms'_levels_in_r²SCAN_eV": {"In": 0.35, "Ga": 0.36, "Zn": 0.21, "O": 0.43}, "electronic_permittivity_in_the_slab's_middle_in_r²SCAN": 4.0, "change_of_the_vacuum_level_from_the_clean_face's_in_r²SCAN_eV": 0.04}, "lines": [{"line": "In 3d5/2", "atom": "In1", "which_is": "In in InMe2(dmp), bonded to 3 C, and to O of the surface", "atoms_like_it_with_itself": 1, "bond_lengths_ang": {"C": [2.18, 2.2, 2.21], "surface O": [2.26]}, "height_over_the_clean_face's_outermost_heavy_atom_ang": 2.0, "binding_energy_eV": {"r²SCAN": 448.55, "HSE06": 448.58, "PBEsol": 448.5}, "shifts": [{"from": "the substrate's own line", "eV": {"r²SCAN": -0.43, "HSE06": -0.48, "PBEsol": -0.32}, "initial-state_part_in_r²SCAN_eV": -0.62, "final-state_part_in_r²SCAN_eV": 0.19}, {"from": "free InMe2(dmp)'s In bonded to 3 C and N", "eV": {"r²SCAN": -0.61, "HSE06": -0.58, "PBEsol": -0.66}, "initial-state_part_in_r²SCAN_eV": 0.18, "final-state_part_in_r²SCAN_eV": -0.79}], "in_r²SCAN": {"bader_charge_without_and_with_the_hole_e": [1.3, 1.65], "species'_gain_of_bader_electrons_with_the_hole": 0.15, "correction_for_the_hole's_images_already_included_eV": 3.2}}, {"line": "N 1s", "atom": "N2", "which_is": "N in InMe2(dmp), bonded to 3 C, and to Zn of the surface", "atoms_like_it_with_itself": 1, "bond_lengths_ang": {"C": [1.48, 1.48, 1.5], "surface Zn": [2.14]}, "height_over_the_clean_face's_outermost_heavy_atom_ang": 0.8, "binding_energy_eV": {"r²SCAN": 404.83, "HSE06": 404.93, "PBEsol": 404.93}, "shifts": [{"from": "free InMe2(dmp)'s N bonded to 3 C and In", "eV": {"r²SCAN": -0.64, "HSE06": -0.61, "PBEsol": -0.71}, "initial-state_part_in_r²SCAN_eV": 0.41, "final-state_part_in_r²SCAN_eV": -1.05}], "in_r²SCAN": {"bader_charge_without_and_with_the_hole_e": [-1.1, -1.13], "species'_gain_of_bader_electrons_with_the_hole": 0.17, "correction_for_the_hole's_images_already_included_eV": 3.06}}, {"line": "C 1s", "atom": "C3", "which_is": "C in InMe2(dmp), bonded to 3 H and N", "atoms_like_it_with_itself": 2, "bond_lengths_ang": {"H": [1.09, 1.09, 1.09], "N": [1.48]}, "height_over_the_clean_face's_outermost_heavy_atom_ang": 0.7, "binding_energy_eV": {"r²SCAN": 290.42, "HSE06": 290.5, "PBEsol": 290.32}, "shifts": [{"from": "free InMe2(dmp)'s C bonded to 3 H and N", "eV": {"r²SCAN": -1.23, "HSE06": -1.17, "PBEsol": -1.32}, "initial-state_part_in_r²SCAN_eV": -0.11, "final-state_part_in_r²SCAN_eV": -1.12}], "in_r²SCAN": {"bader_charge_without_and_with_the_hole_e": [0.31, -0.83], "species'_gain_of_bader_electrons_with_the_hole": 0.11, "range_of_the_like_atoms'_initial-state_shifts_from_this_one_eV": [0.0, 0.22], "correction_for_the_hole's_images_already_included_eV": 3.03}}, {"line": "C 1s", "atom": "C4", "which_is": "C in InMe2(dmp), bonded to 2 H, N and C", "atoms_like_it_with_itself": 1, "bond_lengths_ang": {"H": [1.09, 1.09], "N": [1.5], "C": [1.53]}, "height_over_the_clean_face's_outermost_heavy_atom_ang": 0.9, "binding_energy_eV": {"r²SCAN": 290.34, "HSE06": 290.44, "PBEsol": 290.29}, "shifts": [{"from": "free InMe2(dmp)'s C bonded to 2 H, N and C", "eV": {"r²SCAN": -1.05, "HSE06": -1.0, "PBEsol": -1.14}, "initial-state_part_in_r²SCAN_eV": -0.04, "final-state_part_in_r²SCAN_eV": -1.01}], "in_r²SCAN": {"bader_charge_without_and_with_the_hole_e": [0.28, -0.76], "species'_gain_of_bader_electrons_with_the_hole": 0.12, "correction_for_the_hole's_images_already_included_eV": 3.08}}, {"line": "C 1s", "atom": "C5", "which_is": "C in InMe2(dmp), bonded to 3 H and In", "atoms_like_it_with_itself": 1, "bond_lengths_ang": {"H": [1.09, 1.09, 1.09], "In": [2.18]}, "height_over_the_clean_face's_outermost_heavy_atom_ang": 3.6, "binding_energy_eV": {"r²SCAN": 288.13, "HSE06": 288.2, "PBEsol": 288.2}, "shifts": [{"from": "free InMe2(dmp)'s C bonded to 3 H and In", "eV": {"r²SCAN": -0.63, "HSE06": -0.59, "PBEsol": -0.67}, "initial-state_part_in_r²SCAN_eV": 0.12, "final-state_part_in_r²SCAN_eV": -0.75}], "in_r²SCAN": {"bader_charge_without_and_with_the_hole_e": [-0.35, -1.21], "species'_gain_of_bader_electrons_with_the_hole": 0.12, "correction_for_the_hole's_images_already_included_eV": 3.4}}, {"line": "C 1s", "atom": "C6", "which_is": "C in InMe2(dmp), bonded to 3 H and In", "atoms_like_it_with_itself": 1, "bond_lengths_ang": {"H": [1.09, 1.09, 1.1], "In": [2.2]}, "height_over_the_clean_face's_outermost_heavy_atom_ang": 1.0, "binding_energy_eV": {"r²SCAN": 288.31, "HSE06": 288.39, "PBEsol": 288.38}, "shifts": [{"from": "free InMe2(dmp)'s C bonded to 3 H and In", "eV": {"r²SCAN": -0.42, "HSE06": -0.37, "PBEsol": -0.46}, "initial-state_part_in_r²SCAN_eV": 0.58, "final-state_part_in_r²SCAN_eV": -1.0}], "in_r²SCAN": {"bader_charge_without_and_with_the_hole_e": [-0.35, -1.2], "species'_gain_of_bader_electrons_with_the_hole": 0.11, "correction_for_the_hole's_images_already_included_eV": 3.1}}, {"line": "C 1s", "atom": "C7", "which_is": "C in InMe2(dmp), bonded to 2 H, C and In", "atoms_like_it_with_itself": 1, "bond_lengths_ang": {"H": [1.09, 1.09], "C": [1.54], "In": [2.21]}, "height_over_the_clean_face's_outermost_heavy_atom_ang": 2.1, "binding_energy_eV": {"r²SCAN": 288.27, "HSE06": 288.34, "PBEsol": 288.37}, "shifts": [{"from": "free InMe2(dmp)'s C bonded to 2 H, C and In", "eV": {"r²SCAN": -0.52, "HSE06": -0.49, "PBEsol": -0.58}, "initial-state_part_in_r²SCAN_eV": 0.35, "final-state_part_in_r²SCAN_eV": -0.87}], "in_r²SCAN": {"bader_charge_without_and_with_the_hole_e": [-0.33, -1.11], "species'_gain_of_bader_electrons_with_the_hole": 0.11, "correction_for_the_hole's_images_already_included_eV": 3.22}}, {"line": "C 1s", "atom": "C8", "which_is": "C in InMe2(dmp), bonded to 2 H and 2 C", "atoms_like_it_with_itself": 1, "bond_lengths_ang": {"H": [1.09, 1.1], "C": [1.53, 1.54]}, "height_over_the_clean_face's_outermost_heavy_atom_ang": 2.2, "binding_energy_eV": {"r²SCAN": 289.53, "HSE06": 289.59, "PBEsol": 289.54}, "shifts": [{"from": "free InMe2(dmp)'s C bonded to 2 H and 2 C", "eV": {"r²SCAN": -0.83, "HSE06": -0.79, "PBEsol": -0.89}, "initial-state_part_in_r²SCAN_eV": 0.08, "final-state_part_in_r²SCAN_eV": -0.91}], "in_r²SCAN": {"bader_charge_without_and_with_the_hole_e": [0.09, -1.04], "species'_gain_of_bader_electrons_with_the_hole": 0.11, "correction_for_the_hole's_images_already_included_eV": 3.2}}, {"line": "Zn 2p3/2", "atom": "Zn9", "which_is": "surface Zn bonded to 3 O, and to N of the species", "atoms_like_it_with_itself": 1, "bond_lengths_ang": {"O": [1.93, 1.95, 1.97], "species N": [2.14]}, "height_over_the_clean_face's_outermost_heavy_atom_ang": -1.0, "binding_energy_eV": {"r²SCAN": 1026.04, "HSE06": 1026.18, "PBEsol": 1025.93}, "shifts": [{"from": "the substrate's own line", "eV": {"r²SCAN": 0.19, "HSE06": 0.2, "PBEsol": 0.18}, "initial-state_part_in_r²SCAN_eV": 0.01, "final-state_part_in_r²SCAN_eV": 0.18}], "in_r²SCAN": {"bader_charge_without_and_with_the_hole_e": [1.29, 1.87], "correction_for_the_hole's_images_already_included_eV": 2.86}}, {"line": "O 1s", "atom": "O10", "which_is": "surface O bonded to H and In, and to In of the species", "atoms_like_it_with_itself": 1, "bond_lengths_ang": {"H": [0.97], "In": [2.09], "species In": [2.26]}, "height_over_the_clean_face's_outermost_heavy_atom_ang": 0.4, "binding_energy_eV": {"r²SCAN": 536.17, "HSE06": 536.19, "PBEsol": 536.13}, "shifts": [{"from": "the substrate's own line", "eV": {"r²SCAN": 1.62, "HSE06": 1.65, "PBEsol": 1.48}, "initial-state_part_in_r²SCAN_eV": 0.55, "final-state_part_in_r²SCAN_eV": 1.07}], "in_r²SCAN": {"bader_charge_without_and_with_the_hole_e": [-1.28, -0.83], "correction_for_the_hole's_images_already_included_eV": 2.98}}, {"line": "Zn 2p3/2", "atom": "Zn11", "which_is": "surface Zn bonded to 4 O", "atoms_like_it_with_itself": 1, "bond_lengths_ang": {"O": [1.88, 1.91, 1.97, 2.02]}, "height_over_the_clean_face's_outermost_heavy_atom_ang": -2.6, "binding_energy_eV": {"r²SCAN": 1025.78, "HSE06": 1025.91, "PBEsol": 1025.71}, "shifts": [{"from": "the substrate's own line", "eV": {"r²SCAN": -0.07, "HSE06": -0.06, "PBEsol": -0.04}, "initial-state_part_in_r²SCAN_eV": -0.18, "final-state_part_in_r²SCAN_eV": 0.11}], "in_r²SCAN": {"bader_charge_without_and_with_the_hole_e": [1.3, 1.9], "correction_for_the_hole's_images_already_included_eV": 2.74}}, {"line": "O 1s", "atom": "O12", "which_is": "surface O bonded to Ga and 2 Zn", "atoms_like_it_with_itself": 1, "bond_lengths_ang": {"Ga": [1.79], "Zn": [1.85, 1.91]}, "height_over_the_clean_face's_outermost_heavy_atom_ang": -2.8, "binding_energy_eV": {"r²SCAN": 534.85, "HSE06": 534.82, "PBEsol": 534.97}, "shifts": [{"from": "the substrate's own line", "eV": {"r²SCAN": 0.31, "HSE06": 0.29, "PBEsol": 0.32}, "initial-state_part_in_r²SCAN_eV": -0.14, "final-state_part_in_r²SCAN_eV": 0.45}], "in_r²SCAN": {"bader_charge_without_and_with_the_hole_e": [-1.26, -0.77], "correction_for_the_hole's_images_already_included_eV": 2.72}}], "agreement_of_the_functionals": {"shifts_whose_sign_they_agree_on": 12, "shifts_whose_sign_they_disagree_on": 0, "other_shifts_within_0.1_eV_of_zero_in_one_or_more": 1, "their_mean_span": "0.09 eV, or 14% of the shifts' mean size"}, "clean_face's_top_atoms'_binding_energies_in_r²SCAN_eV": ["O bonded to H, Ga and In, 2.7 Å deep: 535.99", "O bonded to H, Ga and In, 0.3 Å deep: 537.20", "Zn bonded to 4 O, 1.8 Å deep: 1026.25", "In bonded to 5 O, 1.4 Å deep: 449.67", "O bonded to H and Ga, 0.0 Å deep: 536.09", "O bonded to H and Ga, 0.4 Å deep: 536.46", "O bonded to H and 2 Zn, 1.8 Å deep: 536.45", "O bonded to H, In and Zn, 0.5 Å deep: 535.83"], "structure": {"about": "In Å, with z along the outward normal. The atoms with lines are numbered, and the rest of the species and the slab's nearest atoms follow.", "cell_ang": [[10.829, 0.0, 0.0], [0.318, 10.751, 0.0], [0.0, 0.0, 27.0]], "atoms": ["In1 0.00 0.00 0.00", "N2 5.04 0.72 -1.25", "C3 5.55 2.10 -1.29", "C4 3.54 0.71 -1.16", "C5 -1.49 -0.25 1.57", "C6 0.69 -1.82 -1.03", "C7 1.47 1.64 0.06", "C8 2.97 1.31 0.13", "Zn9 5.81 -0.23 -3.01", "O10 -1.44 0.64 -1.61", "Zn11 -1.14 -1.64 -4.60", "O12 -2.88 -2.40 -4.86", "H -0.13 -2.53 -1.14", "H 1.50 -2.31 -0.48", "H 1.05 -1.48 -2.01", "H -2.08 0.67 1.68", "H -2.16 -1.07 1.34", "H -1.02 -0.46 2.54", "C 5.64 0.03 -0.09", "H 1.28 2.32 -0.77", "H 1.22 2.21 0.96", "H 3.52 2.22 0.35", "H 3.16 0.62 0.96", "H 3.22 -0.34 -1.28", "H 3.18 1.26 -2.03", "H 6.60 2.08 -1.60", "H 5.48 2.59 -0.32", "H 4.97 2.69 -2.00", "H 5.43 0.57 0.84", "H 6.72 -0.02 -0.22", "H 5.23 -0.98 -0.01", "H -2.03 -0.10 -1.84", "Ga -3.51 -2.51 -6.53", "Zn -3.69 -3.26 -3.43", "O -1.16 0.23 -4.70", "O 6.84 1.04 -4.04", "H 2.65 -2.58 -2.00", "O 4.51 -0.93 -4.29", "H 0.29 -3.04 -2.98", "O -0.08 -3.13 -3.86", "O 6.84 -1.72 -2.26", "O 0.03 -1.64 -6.25", "In -1.06 1.75 -3.34", "H 1.16 3.12 -2.77", "H 6.53 -2.00 -1.39", "O 4.27 4.93 -2.30", "O 1.04 2.30 -3.28", "H -1.20 -4.47 -4.37", "O 3.91 1.94 -4.58", "H -2.00 3.65 -1.51", "Ga 5.70 2.36 -4.62", "O 3.45 -3.02 -2.30", "O -3.50 -0.73 -7.03", "Zn 1.11 -3.22 -5.42", "O 6.46 3.94 -4.15"]}, "run_times": ["the ground state of a slab in VASP, in PBEsol and then r²SCAN and then HSE06, with its answer to a field (132 atoms): 1,373 s on 16 vCPUs (AMD EPYC).", "a core hole of a slab in VASP, in PBEsol and then r²SCAN and then HSE06, 12 runs (132 atoms): 919 to 2,033 s each on 16 vCPUs (AMD EPYC, Intel Xeon)."]}